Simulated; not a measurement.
{"material": "amorphous HfO₂", "defect": "interstitial Al", "method": "These results are calculated by density functional theory, in the hybrid HSE06 unless a key names another functional. The film is modelled by 6 periodic cells, with no surface, which were chosen from 12 for a low energy and a wide gap. First the learned potential PET-MAD-S 1.6 quenched them from the melt at about 70 K/ps, with springs to keep hot anions from pairing. r²SCAN then aged each by keeping whichever of over 100 local disturbances lowered it, and r²SCAN+rVV10 relaxed it to zero stress. Plain r²SCAN then relaxed its atoms once more. Each site is a random hollow of a cell. The film only relaxes about the defect, and isn't melted or annealed with it, so an impurity that was there during growth may be bonded otherwise. The search can move the defect by a bond or more, and to another place at each charge. Our plane-wave PAW DFT code relaxed each charge at fixed volume and spin, first in r²SCAN (500 eV) from distorted starts and from the neighbouring charges' structures, and then in HSE06 (450 eV) from the best of those, at Γ. Spin–orbit coupling and zero-point motion are left out. Charged cells have Kumagai and Oba's correction, and vertical levels that of Gake et al., both in our own code, with the film's dielectric constants from perturbation theory in r²SCAN, at Γ in one to three of its cells.", "known_error": "In our tests, mostly on vacancies, H and main-group guests in oxides and nitrides, a site's thermodynamic level in HSE06 moved by 0.05 eV in VASP at the same structures (root mean square), by 0.2 in a cell four times as large, and by 0.2 with 60% more starts, which moved a mean of six sites by 0.1. Most hardly moved, and a few by 1 eV or more. Those starts moved HSE06's vertical levels by 0.4 eV, and formation energies in both HSE06 and r²SCAN by 0.2, apart from two sites in Si₃N₄. Where we compared them, HSE06's gaps of such cells lay from about 1.5 eV under measured ones (SiO₂ and AlN) to about 1 over (Nb₂O₅), so whether a level near an edge is in a real film's gap isn't settled.", "check_against_measurements": "In HSE06, eleven vertical levels in amorphous oxides were 0.9 eV from measured absorption, photoemission and detrapping energies (root mean square), which misses our bar of 0.6, though an absorption also has the attraction that these leave out. The error in a change was 1.2 eV, against 2.1 for predicting none. HSE06's thermodynamic levels in two silicate glasses failed against redox potentials in melts: under 80% of pairs were in order, and changes were worse than predicting none. A melt compensates each charge and these cells don't, and the errors follow the defect's charge, by about 1 eV for each unit.", "definitions": "A level is the Fermi level at which two relaxed charges are equal in energy, whatever barrier lies between them. A vertical level keeps the atoms of its first charge, and has no attraction between electron and hole. Each method's edges are its own highest filled and lowest empty levels of the same cell with nothing added. They can be tail states, and they and the film's own traps can lie on the miscoordinated atoms that a fast quench leaves. U is the level at which a charge gains an electron less that at which it loses one. It is given only at sites where every carrier is on or beside the defect, and the spin on the Al changes in both steps with no bond between anions made or broken, so its mean needn't be the difference of the mean levels. A carrier counts as spread if under about half of it lies in a sphere of 15 atoms' volume. So small a cell can't hold a shallow, hydrogen-like state. A state with no unpaired electron is spin-restricted. Each method has its own state of each charge, which is the lowest that it found, except that one with a spread carrier has to be 0.7 eV lower to count, and one with a carrier trapped elsewhere 0.5 eV. Charges that weren't tried can be lower, as the film itself can trap further carriers. A bond is any contact within 0.45 Å of the covalent radii's sum that no third atom bridges at over 80°. Formation energies have the Fermi level at the method's own valence edge, and exchange atoms with fcc Al. They leave out what the glass itself gained, where undoing the defect shows a gain. If the Al held all the change, its formal valence would be the charge. An atom's spin or share is that in its Voronoi cell.", "charges_tried": ["+3", "+2", "+1"], "site": "2 of 6", "place_angstrom": [4.74, 0.59, 6.94], "the_host_cells_atoms_by_number_of_bonds_in_r2scan": {"Hf": {"6": 9, "7": 20, "8": 6, "9": 1}, "O": {"2": 1, "3": 37, "4": 32, "5": 2}}, "structure_before_relaxing_made_from_the_r2scan_host": {"lattice_angstrom": [[10.716, 0.198, -0.135], [0.195, 10.856, 0.181], [-0.131, 0.181, 10.721]], "positions_angstrom": {"Hf1": [1.67, 3.96, 5.41], "Hf2": [6.84, 9.04, 3.73], "Hf3": [1.4, 0.49, 5.13], "Hf4": [10.37, 1.7, 2.47], "Hf5": [6.75, 5.89, 2.44], "Hf6": [5.94, 1.47, 8.75], "Hf7": [9.3, 11.17, 10.78], "Hf8": [10.06, 5.91, 7.61], "Hf9": [9.34, 3.9, 4.69], "Hf10": [2.89, 4.46, 9.14], "Hf11": [5.9, 4.32, 7.35], "Hf12": [5.94, 4.17, 10.67], "Hf13": [2.96, 1.64, 7.52], "Hf14": [10.06, 9.2, 4.92], "Hf15": [5.26, 6.97, 9.06], "Hf16": [3.14, 9.58, 9.57], "Hf17": [7.66, 6.71, 5.67], "Hf18": [6.6, 9.41, 0.5], "Hf19": [2.44, 4.19, 1.81], "Hf20": [4.82, 9.37, 6.46], "Hf21": [9.97, 4.2, 0.06], "Hf22": [1.61, 8.99, 2.24], "Hf23": [10.19, 6.52, 2.88], "Hf24": [7.77, 9.19, 8.01], "Hf25": [6.88, 1.93, 2.2], "Hf26": [0.23, 10.12, 8.13], "Hf27": [4.4, 6.13, 4.87], "Hf28": [4.11, 7.13, 1.28], "Hf29": [2.0, 7.46, 6.84], "Hf30": [1.72, 1.21, 0.14], "Hf31": [8.98, 7.84, 10.76], "Hf32": [9.47, 2.66, 7.6], "Hf33": [4.57, 2.64, 4.63], "Hf34": [1.31, 6.86, 10.36], "Hf35": [4.22, 10.75, 2.73], "Hf36": [7.54, 0.67, 5.51], "O37": [5.91, 6.32, 6.53], "O38": [1.08, 9.46, 6.24], "O39": [8.3, 10.36, 4.19], "O40": [10.89, 7.74, 1.1], "O41": [1.42, 5.94, 8.25], "O42": [3.9, 3.96, 0.49], "O43": [8.36, 4.91, 6.44], "O44": [4.77, 8.72, 10.52], "O45": [1.63, 2.27, 1.87], "O46": [2.92, 12.92, 5.52], "O47": [9.86, 4.17, 8.78], "O48": [5.77, 6.01, 0.48], "O49": [3.08, 4.05, 3.8], "O50": [10.38, 2.18, 0.23], "O51": [2.34, 2.45, 9.4], "O52": [8.77, 2.79, 3.06], "O53": [10.02, 6.48, 9.68], "O54": [5.26, 10.09, 4.49], "O55": [4.22, 5.5, 7.98], "O56": [8.57, 6.46, 1.55], "O57": [6.48, 1.84, 4.32], "O58": [3.57, 8.38, 7.98], "O59": [6.67, 10.97, 7.29], "O60": [7.33, 10.84, 9.79], "O61": [0.13, 5.08, 4.43], "O62": [7.0, 8.8, 5.87], "O63": [0.42, 2.4, 4.34], "O64": [8.83, 2.14, 5.75], "O65": [1.35, 4.74, 10.56], "O66": [10.68, 10.97, 4.02], "O67": [6.36, 8.0, 1.96], "O68": [7.37, 2.75, 7.96], "O69": [8.59, 9.35, 1.06], "O70": [3.64, 8.67, 2.54], "O71": [2.53, 3.62, 7.25], "O72": [4.54, 1.8, 2.78], "O73": [8.55, 0.98, 1.52], "O74": [10.65, 4.05, 6.44], "O75": [2.51, 5.83, 5.66], "O76": [3.22, 0.0, 0.67], "O77": [6.55, 5.36, 8.98], "O78": [4.63, 5.95, 2.85], "O79": [8.79, 7.82, 4.11], "O80": [1.26, 8.44, 8.75], "O81": [4.18, 0.38, 8.78], "O82": [0.54, 10.55, 1.32], "O83": [3.32, 10.74, 6.54], "O84": [2.19, -0.24, 3.37], "O85": [8.21, 5.38, 3.88], "O86": [5.37, 4.34, 5.25], "O87": [2.31, 6.24, 1.68], "O88": [6.34, 3.89, 2.11], "O89": [6.27, 7.04, 4.18], "O90": [4.9, 2.24, 6.76], "O91": [5.87, 8.63, 8.04], "O92": [10.81, 4.87, 1.8], "O93": [6.27, 1.91, 0.17], "O94": [0.72, 1.14, 7.0], "O95": [8.09, 4.01, 0.23], "O96": [6.27, 10.57, 2.16], "O97": [10.72, 7.36, 6.23], "O98": [2.37, 8.43, 0.4], "O99": [3.75, 7.97, 5.53], "O100": [9.25, 10.14, 6.7], "O101": [8.51, 7.34, 7.49], "O102": [0.61, 8.02, 3.7], "O103": [9.55, 9.42, 9.36], "O104": [4.92, 3.32, 8.99], "O105": [7.22, 8.08, 9.89], "O106": [3.35, 6.57, 10.04], "O107": [1.63, 10.9, 9.43], "O108": [9.58, 1.03, 8.72], "Al109": [4.74, 0.59, 6.94]}}, "gap_in_hse06_ev": 5.43, "gap_in_r2scan_ev": 4.33, "levels": [{"charges": "+3/+2", "above_valence_edge_in_hse06_ev": 4.03, "below_conduction_edge_in_hse06_ev": 1.4, "above_valence_edge_in_r2scan_ev": 3.22}, {"charges": "+2/+1", "above_valence_edge_in_hse06_ev": 3.85, "below_conduction_edge_in_hse06_ev": 1.58, "above_valence_edge_in_r2scan_ev": 3.21}, {"charges": "+3/+1", "above_valence_edge_in_hse06_ev": 3.94, "below_conduction_edge_in_hse06_ev": 1.49, "above_valence_edge_in_r2scan_ev": 3.21}], "vertical_levels": [{"from_charge": "+2", "to_charge": "+3", "above_valence_edge_in_hse06_ev": 2.17, "below_conduction_edge_in_hse06_ev": 3.26}, {"from_charge": "+2", "to_charge": "+1", "above_valence_edge_in_hse06_ev": 4.95, "below_conduction_edge_in_hse06_ev": 0.48}, {"from_charge": "+1", "to_charge": "+2", "above_valence_edge_in_hse06_ev": 2.48, "below_conduction_edge_in_hse06_ev": 2.95}], "u_by_charge_in_hse06_ev": {"+2": -0.18}, "states_in_hse06": [{"charge": "+3", "unpaired_electrons": 0, "lowest_of_the_charges_tried_at_fermi_levels": "below 3.94 eV", "formation_energy_in_r2scan_ev": -6.69, "correction_included_in_hse06_ev": 1.03, "bonds_of_the_added_Al": "O at 1.79, O at 1.81, O at 1.82, O at 1.82, O at 1.88 Å", "unpaired_electrons_tried_in_either_method": [0], "starts": {"HSE06": 1, "r²SCAN": 9}, "largest_force_ev_per_angstrom": 0.009, "relaxed_positions_of_atoms_that_moved_over_0.15_angstrom": {"Hf1": [1.53, 3.79, 5.43], "Hf6": [6.1, 1.65, 9.07], "Hf9": [9.17, 3.93, 4.74], "Hf11": [6.09, 4.46, 7.46], "Hf13": [2.7, 1.57, 7.68], "Hf16": [3.23, 9.43, 9.22], "Hf20": [5.01, 8.42, 6.1], "Hf27": [4.02, 5.81, 4.62], "Hf29": [1.89, 7.39, 6.72], "Hf33": [4.56, 2.58, 4.77], "O37": [5.96, 6.69, 6.85], "O43": [8.18, 4.93, 6.52], "O46": [2.89, 12.77, 5.52], "O54": [5.27, 9.93, 4.63], "O58": [3.67, 7.95, 7.78], "O59": [6.93, 11.18, 7.41], "O60": [7.38, 10.91, 9.96], "O61": [-0.07, 5.02, 4.39], "O62": [7.18, 8.83, 5.9], "O72": [4.61, 1.77, 2.93], "O75": [2.26, 5.65, 5.67], "O76": [3.26, 0.09, 0.8], "O77": [6.64, 5.46, 9.05], "O80": [1.36, 8.46, 8.61], "O81": [4.4, 0.46, 8.88], "O83": [3.46, 10.46, 6.99], "O85": [7.89, 5.34, 4.04], "O86": [5.22, 4.38, 5.46], "O89": [6.01, 7.17, 4.41], "O90": [4.77, 1.8, 6.73], "O91": [5.68, 9.19, 7.92], "O93": [6.26, 1.99, 0.3], "O98": [2.4, 8.48, 0.23], "O99": [3.4, 7.69, 5.23], "O105": [7.16, 8.17, 9.74], "O107": [1.86, 10.93, 9.27], "O108": [9.71, 1.0, 8.82], "Al109": [4.95, 0.05, 7.2]}}, {"charge": "+2", "unpaired_electrons": 1, "carriers": "on or beside the defect", "formation_energy_in_r2scan_ev": -3.47, "correction_included_in_hse06_ev": 0.55, "bonds_of_the_added_Al": "O at 1.81, O at 1.84, O at 1.84, O at 1.87, Hf at 2.67 Å", "atoms_with_most_spin": [{"atom": "Al109", "spin": 0.33}, {"atom": "Hf20", "spin": 0.29, "from_the_added_atom_angstrom": 2.7, "bonds": "O at 2.00, O at 2.11, O at 2.16, O at 2.16, O at 2.17, O at 2.25, O at 2.44, Al at 2.67 Å"}], "other_minima": [{"uncorrected_energy_over_this_in_hse06_ev": 0.15, "unpaired_electrons": 1}], "unpaired_electrons_tried_in_either_method": [1], "starts": {"HSE06": 3, "r²SCAN": 12}, "largest_force_ev_per_angstrom": 0.014, "relaxed_positions_of_atoms_that_moved_over_0.15_angstrom": {"Hf1": [1.52, 3.85, 5.42], "Hf2": [6.93, 9.04, 3.6], "Hf6": [6.03, 1.6, 8.96], "Hf11": [6.06, 4.47, 7.42], "Hf13": [2.62, 1.63, 7.68], "Hf16": [3.17, 9.45, 9.33], "Hf20": [5.09, 8.49, 6.1], "Hf27": [4.06, 5.88, 4.64], "O37": [5.96, 6.61, 6.75], "O43": [8.18, 4.91, 6.49], "O54": [5.29, 9.85, 4.43], "O58": [3.65, 8.12, 7.78], "O59": [6.83, 11.11, 7.41], "O61": [-0.04, 5.03, 4.41], "O62": [7.21, 8.84, 5.86], "O75": [2.3, 5.69, 5.68], "O83": [3.2, 10.71, 6.76], "O85": [7.96, 5.34, 3.99], "O86": [5.24, 4.39, 5.4], "O89": [6.1, 7.14, 4.32], "O90": [4.75, 1.89, 6.68], "O91": [5.84, 8.87, 8.03], "O99": [3.44, 7.74, 5.25], "O107": [1.8, 10.97, 9.28], "Al109": [4.79, 0.09, 6.95]}}, {"charge": "+1", "unpaired_electrons": 0, "carriers": "on or beside the defect", "lowest_of_the_charges_tried_at_fermi_levels": "above 3.94 eV", "formation_energy_in_r2scan_ev": -0.26, "correction_included_in_hse06_ev": 0.18, "bonds_of_the_added_Al": "O at 1.84, O at 1.86, O at 1.93, O at 2.07, O at 2.08 Å", "other_minima": [{"uncorrected_energy_over_this_in_hse06_ev": 0.59, "unpaired_electrons": 2, "carriers": "some trapped elsewhere in the film"}], "unpaired_electrons_tried_in_either_method": [0, 2], "starts": {"HSE06": 3, "r²SCAN": 21}, "largest_force_ev_per_angstrom": 0.023, "relaxed_positions_of_atoms_that_moved_over_0.15_angstrom": {"Hf1": [1.52, 3.83, 5.43], "Hf2": [7.37, 9.08, 3.01], "Hf6": [5.99, 1.69, 8.95], "Hf9": [9.17, 3.84, 4.7], "Hf11": [6.16, 4.57, 7.38], "Hf12": [5.99, 4.35, 10.71], "Hf13": [2.56, 1.62, 7.74], "Hf15": [5.11, 7.13, 8.88], "Hf16": [3.11, 9.53, 9.36], "Hf17": [7.89, 6.78, 5.52], "Hf18": [6.33, 9.61, 0.15], "Hf20": [5.4, 8.59, 5.59], "Hf23": [10.37, 6.55, 2.79], "Hf27": [4.12, 5.75, 4.95], "Hf33": [4.53, 2.4, 4.73], "Hf35": [4.36, 10.63, 2.71], "Hf36": [7.4, 0.45, 5.44], "O37": [5.97, 6.48, 6.18], "O39": [8.48, 10.37, 4.11], "O44": [4.63, 8.56, 10.34], "O46": [2.9, 12.76, 5.68], "O51": [2.6, 2.46, 9.58], "O54": [5.73, 9.83, 4.02], "O55": [4.26, 5.56, 7.73], "O56": [8.55, 6.58, 1.69], "O58": [3.46, 8.03, 8.03], "O59": [6.97, 11.09, 7.57], "O60": [7.46, 11.14, 10.01], "O61": [-0.02, 4.96, 4.36], "O62": [7.48, 8.87, 5.89], "O64": [8.66, 2.06, 5.76], "O66": [10.79, 10.9, 3.88], "O67": [6.11, 8.18, 1.68], "O68": [7.36, 2.91, 8.03], "O69": [8.45, 9.32, 1.13], "O71": [2.34, 3.6, 7.33], "O74": [10.5, 4.0, 6.4], "O75": [2.23, 5.71, 5.67], "O77": [6.54, 5.66, 8.98], "O78": [4.67, 6.04, 3.04], "O79": [9.01, 7.79, 3.93], "O81": [4.76, -0.01, 9.18], "O83": [3.27, 10.54, 7.44], "O84": [2.38, -0.26, 3.48], "O85": [7.96, 5.3, 4.02], "O86": [5.22, 4.09, 5.53], "O89": [6.56, 7.44, 4.03], "O90": [4.66, 1.72, 7.22], "O91": [5.76, 8.8, 7.69], "O93": [6.26, 2.13, 0.21], "O95": [8.13, 4.19, 0.19], "O96": [6.33, 10.77, 1.85], "O97": [10.57, 7.36, 6.17], "O99": [3.62, 7.72, 5.41], "O104": [5.04, 3.57, 8.97], "O105": [7.13, 8.3, 9.74], "O106": [3.37, 6.41, 10.03], "O107": [1.68, 11.05, 9.41], "Al109": [4.9, -0.12, 7.12]}}]}